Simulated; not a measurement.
{"series": "an adatom's exchange into the top layer, as the face changes (dopant: Mg; its sublattice: cation sites; crystal: AlN; cover: none)", "what_changes": "the face", "about": "These values are gathered from the members' own records, and the series may have further members that aren't given here. A pair of members is compared in the methods that have both. The methods disagree on it if two put it in opposite orders, each by more than any stated margin, and it's otherwise too close to tell if one is within that margin. Signs are counted likewise. A percentage is null where the mean size is within the margin. Agreement between methods doesn't show that they're right.", "quantities": [{"quantity": "the barrier from the lowest earlier minimum on the surface to the saddle, in eV", "methods_and_checks": ["Plane-wave PAW DFT on slabs in the DFT code, with no zero-point terms. A learned potential proposed the structures, r²SCAN+rVV10 converged them, and any other method is a single point on those. This sort of step hasn't been checked against measurements. Where 17 of our saddles' energies from the gas were set against experiments, mostly for small molecules on silicon and metals, r²SCAN+rVV10 was off by 0.38 eV on average (70% of their mean size), and too low in 16. On the same structures the error was 0.30 eV (55%) in rev-vdW-DF2, 0.28 eV (51%) in RPBE. RPBE has no dispersion term, so can put a state that dispersion binds, as it does a large adsorbed molecule, far too high. The methods' agreement is therefore also counted without it."], "members": [{"member": "(10-10)", "note": "Its own record lists a doubt. ", "r²SCAN+rVV10": 1.66, "HSE06-D3(BJ)": 1.65, "rev-vdW-DF2": 1.63, "RPBE": 1.55, "ωB97M-V": 1.69}, {"member": "(11-20)", "r²SCAN+rVV10": 1.54, "HSE06-D3(BJ)": 1.69, "rev-vdW-DF2": 1.58, "RPBE": 1.46, "ωB97M-V": 1.74}], "agreement": {"margin": 0.03, "all methods but RPBE": {"on_each_member's_sign": {"agree": 2, "disagree": 0}, "on_each_pair's_order": {"agree": 0, "disagree": 1}}, "all methods": {"on_each_member's_sign": {"agree": 2, "disagree": 0}, "on_each_pair's_order": {"agree": 0, "disagree": 1}}, "HSE06-D3(BJ) against r²SCAN+rVV10": {"on_each_member's_sign": {"agree": 2, "disagree": 0}, "on_each_pair's_order": {"agree": 0, "disagree": 1}, "mean_difference": 0.07, "mean_absolute_difference_as_percent_of_the_mean_size": 5.0, "mean_absolute_difference_in_changes_between_members_as_percent_of_their_mean_size": 133.3}, "rev-vdW-DF2 against r²SCAN+rVV10": {"on_each_member's_sign": {"agree": 2, "disagree": 0}, "on_each_pair's_order": {"agree": 1, "disagree": 0}, "mean_difference": 0.005, "mean_absolute_difference_as_percent_of_the_mean_size": 2.2, "mean_absolute_difference_in_changes_between_members_as_percent_of_their_mean_size": 58.3}, "ωB97M-V against r²SCAN+rVV10": {"on_each_member's_sign": {"agree": 2, "disagree": 0}, "on_each_pair's_order": {"agree": 0, "disagree": 1}, "mean_difference": 0.115, "mean_absolute_difference_as_percent_of_the_mean_size": 7.2, "mean_absolute_difference_in_changes_between_members_as_percent_of_their_mean_size": 141.7}, "RPBE against r²SCAN+rVV10": {"on_each_member's_sign": {"agree": 2, "disagree": 0}, "on_each_pair's_order": {"agree": 1, "disagree": 0}, "mean_difference": -0.095, "mean_absolute_difference_as_percent_of_the_mean_size": 5.9, "mean_absolute_difference_in_changes_between_members_as_percent_of_their_mean_size": 25.0}}}, {"quantity": "the largest rise on the whole way from the reactants to the products, any desorption included, in eV", "methods_and_checks": ["Plane-wave PAW DFT on slabs in the DFT code, with no zero-point terms. A learned potential proposed the structures, r²SCAN+rVV10 converged them, and any other method is a single point on those. This sort of step hasn't been checked against measurements. Where 17 of our saddles' energies from the gas were set against experiments, mostly for small molecules on silicon and metals, r²SCAN+rVV10 was off by 0.38 eV on average (70% of their mean size), and too low in 16. On the same structures the error was 0.30 eV (55%) in rev-vdW-DF2, 0.28 eV (51%) in RPBE. RPBE has no dispersion term, so can put a state that dispersion binds, as it does a large adsorbed molecule, far too high. The methods' agreement is therefore also counted without it."], "members": [{"member": "(10-10)", "note": "Its own record lists a doubt. ", "r²SCAN+rVV10": 1.66, "HSE06-D3(BJ)": 1.65, "rev-vdW-DF2": 1.63, "RPBE": 1.55, "ωB97M-V": 1.69}, {"member": "(11-20)", "r²SCAN+rVV10": 1.54, "HSE06-D3(BJ)": 1.69, "rev-vdW-DF2": 1.58, "RPBE": 1.46, "ωB97M-V": 1.74}], "agreement": {"margin": 0.03, "all methods but RPBE": {"on_each_member's_sign": {"agree": 2, "disagree": 0}, "on_each_pair's_order": {"agree": 0, "disagree": 1}}, "all methods": {"on_each_member's_sign": {"agree": 2, "disagree": 0}, "on_each_pair's_order": {"agree": 0, "disagree": 1}}, "HSE06-D3(BJ) against r²SCAN+rVV10": {"on_each_member's_sign": {"agree": 2, "disagree": 0}, "on_each_pair's_order": {"agree": 0, "disagree": 1}, "mean_difference": 0.07, "mean_absolute_difference_as_percent_of_the_mean_size": 5.0, "mean_absolute_difference_in_changes_between_members_as_percent_of_their_mean_size": 133.3}, "rev-vdW-DF2 against r²SCAN+rVV10": {"on_each_member's_sign": {"agree": 2, "disagree": 0}, "on_each_pair's_order": {"agree": 1, "disagree": 0}, "mean_difference": 0.005, "mean_absolute_difference_as_percent_of_the_mean_size": 2.2, "mean_absolute_difference_in_changes_between_members_as_percent_of_their_mean_size": 58.3}, "ωB97M-V against r²SCAN+rVV10": {"on_each_member's_sign": {"agree": 2, "disagree": 0}, "on_each_pair's_order": {"agree": 0, "disagree": 1}, "mean_difference": 0.115, "mean_absolute_difference_as_percent_of_the_mean_size": 7.2, "mean_absolute_difference_in_changes_between_members_as_percent_of_their_mean_size": 141.7}, "RPBE against r²SCAN+rVV10": {"on_each_member's_sign": {"agree": 2, "disagree": 0}, "on_each_pair's_order": {"agree": 1, "disagree": 0}, "mean_difference": -0.095, "mean_absolute_difference_as_percent_of_the_mean_size": 5.9, "mean_absolute_difference_in_changes_between_members_as_percent_of_their_mean_size": 25.0}}}, {"quantity": "the reaction energy, in eV", "methods_and_checks": ["Plane-wave PAW DFT on slabs in the DFT code, with no zero-point terms. A learned potential proposed the structures, r²SCAN+rVV10 converged them, and any other method is a single point on those. This sort of step hasn't been checked against measurements. Where 17 of our saddles' energies from the gas were set against experiments, mostly for small molecules on silicon and metals, r²SCAN+rVV10 was off by 0.38 eV on average (70% of their mean size), and too low in 16. On the same structures the error was 0.30 eV (55%) in rev-vdW-DF2, 0.28 eV (51%) in RPBE. RPBE has no dispersion term, so can put a state that dispersion binds, as it does a large adsorbed molecule, far too high. The methods' agreement is therefore also counted without it."], "members": [{"member": "(10-10)", "note": "Its own record lists a doubt. ", "r²SCAN+rVV10": 0.43, "HSE06-D3(BJ)": 0.46, "rev-vdW-DF2": 0.48, "RPBE": 0.41, "ωB97M-V": 0.45}, {"member": "(11-20)", "r²SCAN+rVV10": 0.6, "HSE06-D3(BJ)": 0.64, "rev-vdW-DF2": 0.57, "RPBE": 0.52, "ωB97M-V": 0.54}], "agreement": {"margin": 0.03, "all methods but RPBE": {"on_each_member's_sign": {"agree": 2, "disagree": 0}, "on_each_pair's_order": {"agree": 1, "disagree": 0}}, "all methods": {"on_each_member's_sign": {"agree": 2, "disagree": 0}, "on_each_pair's_order": {"agree": 1, "disagree": 0}}, "HSE06-D3(BJ) against r²SCAN+rVV10": {"on_each_member's_sign": {"agree": 2, "disagree": 0}, "on_each_pair's_order": {"agree": 1, "disagree": 0}, "mean_difference": 0.035, "mean_absolute_difference_as_percent_of_the_mean_size": 6.8, "mean_absolute_difference_in_changes_between_members_as_percent_of_their_mean_size": 5.9}, "rev-vdW-DF2 against r²SCAN+rVV10": {"on_each_member's_sign": {"agree": 2, "disagree": 0}, "on_each_pair's_order": {"agree": 1, "disagree": 0}, "mean_difference": 0.01, "mean_absolute_difference_as_percent_of_the_mean_size": 7.8, "mean_absolute_difference_in_changes_between_members_as_percent_of_their_mean_size": 47.1}, "ωB97M-V against r²SCAN+rVV10": {"on_each_member's_sign": {"agree": 2, "disagree": 0}, "on_each_pair's_order": {"agree": 1, "disagree": 0}, "mean_difference": -0.02, "mean_absolute_difference_as_percent_of_the_mean_size": 7.8, "mean_absolute_difference_in_changes_between_members_as_percent_of_their_mean_size": 47.1}, "RPBE against r²SCAN+rVV10": {"on_each_member's_sign": {"agree": 2, "disagree": 0}, "on_each_pair's_order": {"agree": 1, "disagree": 0}, "mean_difference": -0.05, "mean_absolute_difference_as_percent_of_the_mean_size": 9.7, "mean_absolute_difference_in_changes_between_members_as_percent_of_their_mean_size": 35.3}}}]}